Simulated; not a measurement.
{"property": "adsorption energy", "adsorbate": "aniline", "adsorbate_name": "aniline", "adsorbate_formula": "C6H7N", "surface": "α-quartz SiO₂(10-10) with 7.6 vicinal silanols per nm²", "series": ["Adsorption of aniline on hydroxylated SiO₂, changing its form and face"], "definition": "The energy of the slab with one adsorbate, less those of the relaxed clean slab and the free adsorbate, so that a negative one means binding. It has no zero-point, thermal or spin–orbit term.", "method": "Plane-wave PAW DFT, with a dipole correction and Gaussian smearing of 0.01 eV, extrapolated to none. r²SCAN+rVV10 relaxed the slabs at a cutoff of 570 eV with the Γ point. rev-vdW-DF2, RPBE-D3, HSE06-D3 and ωB97M-V are self-consistent single points on those structures, at 510 eV (570 for ωB97M-V). D3 is the dftd3 library's, with zero damping for RPBE and Becke–Johnson damping for HSE06. The free adsorbate is in a box, at Γ, relaxed from a conformer that the learned potential OrbMol chose. The DFT code's cutoffs are the middle of a smooth edge, and its single points have its search for lower electronic states. The slab's runs have no spin, and that with the adsorbate was tested for a magnetic state.", "slab": "The slab was cut from the bulk crystal, with six planes of Si. Its lowest layers are held at the bulk's places, and their cut bonds are capped with OH. Its top was annealed with the learned potential PET-MAD-S 1.6, and r²SCAN+rVV10 then chose among several forms. Its cell has 30 Si, 70 O and 20 H, and one adsorbate on one side, which is 0.76 per nm².", "search": "The learned potential PET-MAD with D3 and another learned potential proposed poses from 240 starts and 52 further moves. DFT took a few steps in 10 trials, and went on to relax 4. The search was for the whole molecule, and didn't look for its reactions, whose products may lie much lower. Starts were put in contact, so a barrier may lie between the gas and a structure here.", "known_errors": "Against 14 measured energies of small molecules on hydroxylated silica, r²SCAN+rVV10 failed our check. It missed them by 0.51 eV on average (95% of their mean), mostly binding too strongly, and changes between like cases by 0.30 eV (326%). The other methods' errors in the energies were 83% in rev-vdW-DF2, 78% in RPBE-D3, 101% in HSE06-D3 and 93% in ωB97M-V. All but one of those cases set a powder against the best site of a small patch of glass, which has deep hollows and strained Si. They leave out additions across a Si–O bond, by a rule made after the first results. On quartz, the one crystal, r²SCAN+rVV10's error was 5%. In 76 adsorptions of molecules on silicon and, less often, its oxide and nitride, mostly weak ones, the mean differences from our values corrected to CCSD(T) were 8% (0.05 eV) for r²SCAN+rVV10, 10% for rev-vdW-DF2, 12% for ωB97M-V, 15% for RPBE-D3 and 17% for HSE06-D3. In 70 random cases, two searches that were at least as thorough as this one differed by over 0.05 eV in five (by up to 1.2 eV, or about 50%), and in a sixth only one of them found a minimum with the molecule whole. So a lower structure is missed in a few per cent or more. In 25 cases, 1.3 to 2 times the area moved the energy by 0.02 eV on average (1%), and 0.19 at most. In 27 cases on nine crystalline faces, a slab half as thick again moved it by 0.01 eV on average (1%) and 0.08 at most, but on rutile TiO₂(110) the thickness moved it by up to 0.3 eV (12%).", "adsorption_energy_eV": {"r²SCAN+rVV10": -0.78, "rev-vdW-DF2": -0.73, "RPBE-D3": -0.69, "HSE06-D3": -0.83, "ωB97M-V": -0.76}, "agreement": "The 5 functionals agree on the sign. They span 0.14 eV, or 18% of r²SCAN+rVV10's value.", "log10_of_the_desorption_rate_per_s": {"about": "Only an estimate, which takes the binding energy for the barrier. Its prefactor of 1e16 per second is assumed, and could be off by two or three powers of ten. Each 0.1 eV of error in the energy is about another, and r²SCAN+rVV10 mostly binds too strongly, so the true rate is probably higher, and may lie outside the range. A reaction may come first.", "150 °C": {"r²SCAN+rVV10": 7, "range_over_the_functionals": [6, 8]}, "300 °C": {"r²SCAN+rVV10": 9, "range_over_the_functionals": [9, 10]}}, "in_r²SCAN+rVV10": {"geometry": {"about": "A bond here is a distance within 0.4 Å of the sum of two covalent radii, or 0.3 Å with H.", "binding": "No atom of it is within bonding distance of the surface. It donates 1 hydrogen bond and accepts 1 hydrogen bond.", "hydrogen_bonds_ang": [{"surface O–H···N": 1.58}, {"adsorbate N–H···O": 2.11}], "height_of_its_lowest_N_over_the_outermost_O_ang": 1.94, "its_most_changed_bonds_free_and_adsorbed_ang": {"C–N": [[1.39, 1.424]], "N–H": [[1.007, 1.017], [1.007, 1.013]]}, "largest_move_in_the_slab_but_for_H_ang": {"O": 0.33}, "shortest_distance_to_its_periodic_images_ang": 6.26}, "parts_of_the_energy_eV": {"straining_the_slab": 0.29, "straining_the_adsorbate": 0.07, "between_its_periodic_images_without_the_slab": 0.0, "joining_the_two_in_those_shapes": -1.14}, "rVV10's_term_within_the_whole_eV": -0.3, "bader_charges_e": {"net_on_the_adsorbate's_atoms": 0.1, "at_its_closest_bonds_before_and_after": {"surface H (which had bonds to 1 O)": [0.64, 0.64], "adsorbate N (which had bonds to 1 C and 2 H)": [-1.15, -1.15], "adsorbate H (which had bonds to 1 N)": [0.39, 0.44], "surface O (which had bonds to 1 H and 1 Si)": [-1.49, -1.5]}}, "dipole_of_the_free_adsorbate_debye": 1.7, "shift_of_the_vacuum_level_on_adsorption_eV": -0.58, "other_relaxed_structures": [{"binding": "No atom of it is within bonding distance of the surface. It accepts 1 hydrogen bond.", "energy_from_the_same_zero_eV": -0.74}, {"binding": "No atom of it is within bonding distance of the surface. It donates 1 hydrogen bond.", "energy_from_the_same_zero_eV": -0.68}], "structure": {"about": "In Å, from the slab's nearest atom, with z along the outward normal.", "cell_ang": [[11.121, 0.0, 0.0], [0.937, 11.766, 0.0], [0.0, 0.0, 30.0]], "adsorbate": ["N -0.79 0.33 1.33", "C -0.69 1.67 1.80", "C 0.54 2.15 2.24", "C 0.65 3.46 2.69", "C -0.46 4.31 2.68", "C -1.68 3.83 2.22", "C -1.80 2.52 1.78", "H -1.74 0.06 1.08", "H -0.41 -0.33 2.00", "H 1.40 1.50 2.23", "H 1.61 3.83 3.03", "H -0.36 5.33 3.02", "H -2.54 4.48 2.20", "H -2.76 2.15 1.43"], "nearest_atoms_of_the_slab": ["H 0.00 0.00 0.00", "O -3.10 -0.44 -0.45", "H -3.50 0.45 -0.55", "O -4.00 2.07 -0.80", "O 0.52 -0.35 -0.82", "H -4.94 2.18 -0.58", "O -0.02 4.33 -0.49", "H -0.50 5.18 -0.45", "H 1.14 -1.83 -0.53", "Si -2.96 -1.31 -1.80", "H -2.24 6.73 -0.46", "Si -3.32 3.01 -1.96", "H 2.01 4.42 -0.48", "O -1.73 2.74 -1.97", "O -1.94 -2.52 -1.48", "H 3.62 2.78 -0.45", "O 0.78 2.17 -1.59", "O 4.05 1.90 -0.45", "Si 0.99 0.63 -2.01", "O -1.30 6.71 -0.69"]}}, "orbital_levels_from_the_vacuum_eV": {"about": "A thin slab's edges differ from a thick crystal's, and may be those of either face. An empty level within 1.2 eV of the vacuum is left out.", "r²SCAN+rVV10": {"clean_slab_over_the_whole_zone": {"highest_filled": -8.49, "lowest_empty": -2.05}, "free_adsorbate": {"highest_filled": -5.13}, "with_the_adsorbate_on_the_mesh": {"highest_filled": -5.91, "lowest_empty": -1.48, "shares_of_those_on_the_adsorbate": [0.92, 0.02]}}, "HSE06": {"clean_slab_over_the_whole_zone": {"highest_filled": -9.4, "lowest_empty": -1.85}, "free_adsorbate": {"highest_filled": -5.62}, "with_the_adsorbate_on_the_mesh": {"highest_filled": -6.37, "lowest_empty": -1.28, "shares_of_those_on_the_adsorbate": [0.93, 0.03]}}}, "runs_below": "They are those on the slab with its adsorbate, and any that ran out of memory. The references' had like inputs, and are left out with their warnings. The first steps were stopped after six on purpose, which the DFT code can call a failure.", "run_times": ["relaxations with a learned potential, and not DFT (134 atoms): 48 s on one shared H100.", "search for poses with the learned potential PET-MAD-S 1.6.0 and D3 (134 atoms): 1,859 s on 16 vCPUs (Intel Xeon).", "r²SCAN+rVV10 first steps from several poses in the DFT code, 3 runs (134 atoms): 295 to 524 s each on 8 vCPUs (AMD EPYC, Intel Xeon).", "r²SCAN+rVV10 relaxation, 4 runs (134 atoms): 25 to 488 s each on 8 vCPUs (AMD EPYC, Intel Xeon).", "r²SCAN+rVV10 single point, 4 runs (134 atoms): 216 to 670 s each on 8 vCPUs (Intel Xeon).", "rev-vdW-DF2 and RPBE single points (134 atoms): 98 s on 8 vCPUs (Intel Xeon).", "HSE06 single point (134 atoms): 223 s on 8 vCPUs (AMD EPYC).", "ωB97M-V single point (134 atoms): 640 s on 8 vCPUs (AMD EPYC)."]}